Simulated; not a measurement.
{"formula": "Y2CoPt3Ge4", "space_group": "P-4m2", "property": "magnetic ground state among collinear orders", "method": {"name": "r²SCAN", "program": "dft", "known_error": "On metals of V to Ni other than oxides and halides in our tests, it told rightly whether a magnet has a net moment or is an antiferromagnet in 82 of 96, made strong magnets' net moments 14% too large on average, and gave moments to 13 of 22 that have no magnetic order. Its competing phases and elements may have used any of our builds. Put on one zero, their energies agreed within 0.13 meV per atom in nine of ten, but about one magnetic run in fifty ended in another state."}, "notes": ["The moments are spins alone, and a site's is that within a sphere whose radius is about 0.4 of its atom's shortest bond.", "The values with spin–orbit coupling rest on a further run, with no atom moved and the spins started along c. All the others leave it out.", "r²SCAN puts the magnetic metals Cr, Fe and Co too low in energy beside many of their compounds, so one that has been made can seem unstable, most of all where that element is among its competing phases.", "Plain r²SCAN's moments in the antiferromagnetic metals that we tested were about right where the measured ones are large, but 1 to 2 μB too high where those are about 2 μB or less. Plain r²SCAN also gives moments, small or large, to many metals that have no magnetic order."], "caution": "Some of these results are doubtful; see the notes after them.", "values": {"magnetic_order": "antiferromagnetic", "kind_of_order_is_decided_in_this_method": true, "net_moment_μB_per_formula_unit": 0.0, "site_moments_μB": {"Co": [1.48, -1.48]}, "with_spin_orbit": {"sizes_of_spin_moments_μB": {"Co": 1.46}}, "without_it_on_the_same_k_points": {"sizes_of_spin_moments_μB": {"Co": 1.47}}, "list_of_orders": [{"order": "the ground state's order (spins opposed in all of the Co–Co pairs at 4.17 Å and none at 10.32 Å)", "energy_meV_per_magnetic_atom": -57}, {"order": "spins opposed in all of the Co–Co pairs at 4.17 Å and all at 10.32 Å", "energy_meV_per_magnetic_atom": -52}, {"order": "spins opposed in all of the Co–Co pairs at 4.17 Å and half at 10.32 Å", "energy_meV_per_magnetic_atom": -43}, {"order": "parallel spins", "energy_meV_per_magnetic_atom": 0}]}, "structure": {"cell": {"a": 4.168, "c": 10.313}, "sites": [["Y", "2g", 0, 0.5, 0.2394], ["Co", "1a", 0, 0, 0], ["Pt", "1b", 0.5, 0.5, 0], ["Pt", "2g", 0, 0.5, 0.6352], ["Ge", "1c", 0.5, 0.5, 0.5], ["Ge", "1d", 0, 0, 0.5], ["Ge", "2g", 0, 0.5, 0.8727]], "relaxed_in": "r²SCAN", "starting_structure": "a calculated one from the Alexandria database"}, "ground_state": {"method": "r²SCAN", "program": "dft", "energy_above_hull_meV_per_atom": 13}, "notes_on_the_results": {"notes": ["By their coarse meshes of k-points, the list's energies can be several meV off.", "Spins are opposed in all of the Co–Co pairs at 4.17 Å and in none at 5.89 Å. The spins form alternating (110) layers, 2.9 Å apart.", "This is the lowest state found from eight collinear starts. The list's distances and energies, per Co, are from rougher runs with fewer k-points, on the structure relaxed from parallel spins. With the two compared states relaxed and with the full k-points, this state lies 49 meV per Co below parallel spins. The list leaves out further states, from +7.9 up."]}}